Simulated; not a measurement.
{"formula": "La2YPt9", "space_group": "R-3m", "property": "relaxed structure and formation energy", "method": {"name": "r²SCAN", "program": "our DFT code", "known_error": "On alloys and other crystals with few anions or none in our tests, it missed measured formation enthalpies by 0.05 eV per atom and volumes by 1.5% on average. Its competing phases and elements may have used any of our builds. Put on one zero, their energies agreed within 0.13 meV per atom in nine of ten, but about one magnetic run in fifty ended in another state."}, "notes": ["A learned potential took the relaxation's first steps, and DFT finished it. No distortion of lower symmetry was looked for, except any that an order of spins or orbitals brings, so the crystal may be unstable against one.", "The values with spin–orbit coupling rest on a further run, with no atom moved. All the others leave it out. In our tests on six compounds, our DFT code and VASP differed by 0.01 eV per atom on average in the coupling's effect on the formation energy.", "The hull is built from a list of measured and predicted phases of these elements, in the same method. Most of those were relaxed by a learned potential and then loosely by DFT, which in a few left the potential's cell as it was.", "In our tests the cohesive energies of 22 transition metals missed by 0.4 eV per atom on average, and a compound carries its elements' errors in proportion.", "The states at the Fermi level are averaged over about 0.1 eV.", "A label such as Pt1 counts that element's sites, in the structure's order.", "The formation energy is relative to double hcp La, hcp Y (ferromagnetic in r²SCAN, unlike the real metal; the moments lower that metal by about 40 meV per Y atom) and fcc Pt.", "Our list of phases has no other structure of this formula, so none was compared."], "values": {"formation_energy_eV_per_atom": -0.971, "energy_above_hull_meV_per_atom": 65, "cohesive_energy_eV_per_atom": 6.23, "band_gap_eV": 0.0, "states_at_fermi_level_per_eV_per_atom": 0.84, "unenhanced_sommerfeld_coefficient_mJ_per_K2_per_mol_of_atoms": 1.97, "density_g_per_cm3": 15.43, "volume_Å3_per_atom": 19.04, "magnetic_order": "none", "formation_energy_with_spin_orbit_eV_per_atom": -0.944, "band_gap_with_spin_orbit_eV": 0.0, "states_at_fermi_level_with_spin_orbit_per_eV_per_atom": 0.83, "dimensions_of_bonding": 3, "is_polar": false, "nearest_neighbours_Å": {"Pt–Pt": 2.69, "La–Pt": 3.09, "Y–Pt": 3.12}, "neighbours": {"La": "12 Pt (6 at 3.09, 3 at 3.21 and 3 at 3.39 Å), 3 La at 3.47 Å and 1 Y at 3.75 Å", "Y": "18 Pt (6 at 3.12 and 12 at 3.52 Å) and 2 La at 3.75 Å", "Pt1": "6 Pt at 2.75 Å and 6 La at 3.21 Å [icosahedron]", "Pt2": "9 Pt (3 at 2.72, 3 at 2.76 and 3 at 3.12 Å) and 3 Y at 3.12 Å", "Pt3": "7 Pt at 2.69 to 2.76 Å, 3 La (2 at 3.09 and 1 at 3.39 Å) and 2 Y at 3.52 Å [icosahedron]"}, "lowest_mixture_of_other_formulas": [{"formula": "La2Pt7", "space_group": "R-3m", "share_of_atoms": 0.441, "formation_energy_eV_per_atom": -0.962, "structure_is_by_analogy": true}, {"formula": "YPt3", "space_group": "Pm-3m", "share_of_atoms": 0.333, "formation_energy_eV_per_atom": -1.057, "structure_is_from": "the Materials Project"}, {"formula": "La7Pt16", "space_group": "I-42m", "share_of_atoms": 0.226, "formation_energy_eV_per_atom": -1.148, "structure_is_by_analogy": true}], "energy_above_that_mixture_meV_per_atom": 65}, "structure": {"cell": {"a": 5.409, "c": 27.046}, "sites": [["La", "6c", 0, 0, 0.1388], ["Y", "3a", 0, 0, 0], ["Pt", "3b", 0, 0, 0.5], ["Pt", "6c", 0, 0, 0.3327], ["Pt", "18h", 0.1656, 0.8344, 0.2502]], "relaxed_in": "r²SCAN", "before_relaxation": {"source": "a calculated one from the Alexandria database", "space_group": "R-3m", "cell": {"a": 5.455, "c": 27.085}, "sites": [["La", "6c", 0, 0, 0.1386], ["Y", "3a", 0, 0, 0], ["Pt", "3b", 0, 0, 0.5], ["Pt", "6c", 0, 0, 0.3328], ["Pt", "18h", 0.1652, 0.8348, 0.2499]]}}, "notes_on_the_results": {"notes": ["No lower state came from starting with parallel or opposed spins."]}, "run_times": {"relaxation_and_ground_state": ["The learned potential PET-MAD, first guess at the structure, which DFT may not use (12 atoms): 15 s on 4 vCPUs (AMD EPYC).", "Our DFT code, r²SCAN single point, 19 runs (12 atoms): from 7 s (196 k-points, light settings) to 24 s (196 k-points, spin-polarised, light settings) on 4 vCPUs (AMD EPYC), summing to 4.8 min.", "Our DFT code, r²SCAN single point, 3 runs (12 atoms, 196 k-points, spin-polarised, light settings): 18 to 37 s each on 16 vCPUs, summing to 76 s.", "Our DFT code, r²SCAN relaxation, 2 runs (12 atoms): 10 s (196 k-points, 5 steps) and 13 s (500 k-points, 4 steps) on 16 vCPUs (AMD EPYC).", "Our DFT code, r²SCAN single point with band energies (12 atoms, 242 k-points, bands at 98 k-points): 15 s on 16 vCPUs (Intel Xeon).", "Our DFT code, r²SCAN single point with density of states (12 atoms, 108 k-points, 864-point k-mesh for the density of states): 10 s on 16 vCPUs (AMD EPYC).", "Our DFT code, r²SCAN+SOC single point with density of states (12 atoms, 108 k-points, 864-point k-mesh for the density of states): 31 s on 16 vCPUs (Intel Xeon).", "Together these used 62 vCPU-minutes."]}}